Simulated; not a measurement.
{"formula": "LaRuZn2", "space_group": "Pnma", "property": "optical response and colour of a metal", "method": {"name": "r²SCAN", "program": "dft", "known_error": "In our tests on 21 metals, its reflectance near 633 nm missed the measured one by 4 percentage points in the median, but by 19 to 28 in copper, TiN and AuAl₂, and in an earlier test by 38 in VN."}, "notes": ["The spectrum is that of independent particles, without local fields or spin–orbit coupling. The free electrons' damping isn't calculated, but taken as 0.1 eV. The transitions between bands are smeared by 0.1 eV, and their lifetimes, which would smooth peaks and dips, are left out.", "A reflectance is a flat surface's at normal incidence, and the colour is that of its mirror reflection in daylight. They and ε are means over polarisations. The film is free-standing and has that mean ε, and the sunlight is AM1.5G. The sphere is far smaller than the wavelength, and a value for a range is a mean over photon energy.", "r²SCAN misplaces the f levels of La, so the transitions from or to them are unreliable.", "The lowest plasmon is taken as the first energy at which ε₁ rises through zero with an ε₂ under 2, or under 5 if that zero is sharp. The strongest peak of energy loss can lie far higher. Over 8 eV ε₁ often grazes zero, so the plasmon can be many eV wide, and another zero could have counted. Its energy hasn't been tested against measurement."], "structure": {"cell": {"a": 7.643, "b": 7.174, "c": 5.705}, "sites": [["La", "4c", 0.0515, 0.25, 0.0798], ["Ru", "4c", 0.3617, 0.25, 0.8227], ["Zn", "8d", 0.1483, 0.0588, 0.5733]], "relaxed_in": "r²SCAN", "starting_structure": "a guess, made by putting other elements into another crystal's structure, and relaxing or resizing it with learned potentials"}, "values": {"unscreened_plasma_energy_of_free_electrons_eV": 2.64, "least_unscreened_plasma_energy_over_polarisations_eV": 1.58, "polarisation_of_plasmon_and_onset": "along a", "lowest_plasmon_eV": 13.07, "interband_onset_eV": null, "reflectance_percent": {"450 nm": 52, "550 nm": 53, "633 nm": 52, "650 nm": 52}, "permittivity_at_633_nm": {"ε1": 3.6, "ε2": 22}, "interband_ε2": {"0.5 eV": 28, "0.75 eV": 27, "1 eV": 23, "1.25 eV": 28, "1.5 eV": 29, "2 eV": 22, "3 eV": 16, "5 eV": 7.4}, "colour_CIELAB": {"L*": 78, "a*": -1, "b*": 1, "C*": 1}, "sunlight_absorbed_by_an_opaque_piece_percent": 46, "daylight_through_a_10_nm_film_percent": 21, "width_of_hyperbolic_range_eV": 0.0, "absorption_of_a_small_sphere_in_water_um2_per_um3": {"400 to 700 nm": 13, "700 to 1350 nm": 4.8}, "mean_interband_ε2_from_800_to_2500_nm": 27}, "ground_state": {"method": "r²SCAN", "program": "dft", "energy_above_hull_meV_per_atom": 0, "magnetic_order": "none"}, "notes_on_the_results": {"notes": ["The free electrons' plasma energy is 2.64 eV (3.3 along a, 2.8 along b and 1.6 along c). The plasmon is given for light polarised along a, where the crystal conducts best. That polarisation's ε₁ first rises through zero at 0.57 eV, but with an ε₂ of 26 that is too damped to count as a plasmon. The lowest zero that is sharp, or has little loss, is the plasmon at 13.07 eV.", "For light polarised along a, the ε₂ of the transitions between bands is already over 1 at 0.3 eV, the lowest energy that is looked at, so no onset is given. A clear window, in which it stays under 1 just above the plasmon, is looked for only where the plasmon lies under 5 eV.", "At 633 nm, by axis, ε is −0.18 + 26i along a, 7.5 + 14i along b and 3.4 + 26i along c. Depending on the polarisation, it reflects 58% along a, 42% along b and 56% along c, a contrast of 16 points.", "The absorption of a small sphere of it in water has no strong, clear peak between 0.5 and 5 eV, but rises to 70 μm² per μm³ by 5 eV. The sphere's plasmon needs ε₁ near −3.5 and a small ε₂.", "From 2.10 eV to 3.49 eV, ε₁ is negative for one polarisation and positive for another, and that is the widest of several such stretches. But to count as hyperbolic it has to be larger in size than ε₂ in both, and no such range is 0.05 eV wide. Within that stretch it comes nearest at 2.70 eV, where ε is −3.0 + 20i along a, 2.1 + 15i along b and 0.11 + 18i along c."]}, "run_times": {"this_property": ["r²SCAN single point with independent-particle optics (16 atoms, 200 k-points, 100-point k-mesh for the optics, 262 bands, k·p interpolation between the k-points): 67 s on 16 vCPUs (AMD EPYC)."]}}